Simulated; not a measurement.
{"formula": "Y5AuGa4", "space_group": "P4/mmm", "property": "Mössbauer parameters", "of": {"nucleus": "197Au"}, "method": {"name": "r²SCAN", "program": "dft", "known_error": "Those of linear gold(I) were 11 to 38% too small, and those of square-planar gold(III) up to 1.9 mm/s off, most of all where the measured one is near zero."}, "notes": ["Spin–orbit coupling is left out, which can move the gradients at and beside Au. In our tests it moved some heavy elements' by next to nothing, and Bi's in Bi₂Se₃ by over half.", "The line was fitted to shifts from −1.47 to +2.45 mm/s, so one outside that range may be further off."], "caution": "Some of these results are doubtful; see the notes after them.", "structure": {"cell": {"a": 3.575, "c": 17.835}, "sites": [["Y", "1a", 0, 0, 0], ["Y", "2g", 0, 0, 0.1993], ["Y", "2g", 0, 0, 0.3997], ["Au", "1d", 0.5, 0.5, 0.5], ["Ga", "2h", 0.5, 0.5, 0.0989], ["Ga", "2h", 0.5, 0.5, 0.2984]], "relaxed_in": "r²SCAN", "starting_structure": "a guess, made by putting other elements into a known structure and scaling its cell"}, "values": {"sites": {"Au": {"isomer_shift_mm_per_s": null, "quadrupole_splitting_mm_per_s": -0.05}}}, "ground_state": {"method": "r²SCAN", "program": "dft", "energy_above_hull_meV_per_atom": 104, "magnetic_order": "none"}, "notes_on_the_results": {"notes": ["The parameters are for atoms at rest. Velocities are for the γ ray of 77.3 keV. The splitting has the sign of eQVzz, for the ground level's tabulated quadrupole moment Q of +547 mb (Stone, IAEA, INDC(NDS)-0833, 2021).", "At Au the isomer shift comes out as +5.90 mm/s.", "At Au, a coarser mesh of k-points changes the quadrupole splitting by 0.03 mm/s.", "So its gradient, in 10²¹ V/m², isn't given as a value: Vzz = −0.51 along c and η = 0.", "By Löwdin's projections in the DFT code, Au's d orbitals hold 9.58 electrons, and dxy + dx²−y² − (dxz + dyz)/2 − dz² is 0.00, with z along the axis of Vzz. These counts move charge from anions to cations, so they compare only between sites with like neighbours, and to about 0.03 electron. A positive imbalance makes Vzz more positive, but uneven p orbitals, which aren't counted, often outweigh it.", "The isomer shift is against a source in Pt, from the density at the nucleus by a straight line that is fitted to the measured shifts of 12 sites. It misses those by nearly a fifth of their range, so the shift isn't given as a value."]}, "run_times": {"this_property": ["r²SCAN single point with electric field gradients (10 atoms, 1,734 k-points): 43 s on 4 vCPUs (Intel Xeon).", "r²SCAN single point with electric field gradients on a coarser k-mesh as a check (10 atoms, 900 k-points): 32 s on 4 vCPUs (Intel Xeon).", "r²SCAN single point (10 atoms, 392 k-points): 33 s on 4 vCPUs (AMD EPYC).", "Together these used 7.2 vCPU-minutes."]}}